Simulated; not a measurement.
{"film": "amorphous HfO₂", "guest": "Y", "charge": "+3", "method": "Plane-wave PAW DFT in our DFT code, at Γ, in fixed periodic cells with one added atom of the guest. Many starts were proposed by a learned potential, and r²SCAN found every structure here, with a cutoff of 330 eV, coarse grids and a held total spin. Energies are single points at those structures, with a free spin and the program's search for lower electronic states, in r²SCAN, r²SCAN+rVV10 and PBEsol at 570 eV, and in HSE06 and DD-PBE0 at 510 eV. (The cutoffs are smooth, and the program's warnings quote their upper ends, 10% higher.) Another method may prefer another site, spin or path than r²SCAN's. DD-PBE0 is PBE0 with 1/ε∞ of exact exchange, here 0.23. A full shell with a wide gap was tested for a magnetic state only in r²SCAN. There is no spin–orbit coupling, and no thermal or zero-point term. A cell's highest filled and lowest empty Kohn–Sham levels are given where they lie at the guest, shifted for its images, which can put them outside the gap.", "cells": "The film is modelled by 6 periodic cells, with no surface, which were chosen from 12 for a low energy and a wide gap. First the learned potential PET-MAD-S 1.6 quenched them from the melt at a median rate of about 70 K/ps, with springs to keep hot anions from pairing. r²SCAN, in an earlier build of our DFT code, then aged each by keeping whichever of over 100 local disturbances lowered it, and r²SCAN+rVV10 relaxed it to zero stress. This record uses 4 of them.", "check_against_measurements": "This film and charge haven't been checked. In the method's main check, which it missed, singly charged ions' barriers in SiO₂ and As₂Se₃ were about a quarter too low. Six looser comparisons were from 56% too low to 31% too high, and four disputed or doubtful measurements were missed by factors of 2 to 9.", "known_errors": "Cells' barriers scatter by a median 21% of their mean. A missed chain leaves a barrier too high, and a missed site too low. Searched twice as hard from another seed, 11 barriers under 2.8 eV moved by a mean of 7% (37% at worst). Higher ones are usually too high: 11 moved by a mean of 12% (39% at worst), mostly downwards. The RPA, at r²SCAN's structures, differed from 113 full shells' barriers by a mean of 4%, and VASP's r²SCAN from 14 barriers by 1%. In cells four times as large, 9 barriers at charge +1 moved by a mean of 1.4%, and 3 other saddles weren't found again. Real films have rarer and deeper traps, and other defects, than a few small cells do.", "film_alone": {"atoms_in_a_cell": {"Hf": 36, "O": 72}, "density_g_per_cm3": 9.71, "r²SCAN_permittivity_at_Γ_as_a_median_of_three_cells": {"static": 19.0, "optical": 4.43}, "gap_at_Γ_eV": {"r²SCAN": 4.46, "r²SCAN+rVV10": 4.43, "PBEsol": 3.91, "HSE06": 5.57, "DD-PBE0": 6.14}}, "definitions": "A cell's barrier is the highest top on the lowest chain of hops found that takes the guest from its lowest site to a site at least 10 Å away, and counts from the lowest site. The search, in r²SCAN, pulled the guest from the low sites in many directions, ran elastic bands between some of them, converged the saddles that mattered, and relaxed to both sides of each. The other methods were run only at the first site and r²SCAN's one or two highest tops, so they can miss their own highest. It's that atom's own barrier, with no field and no other defect. The charge is the whole cell's, and the barrier has no correction for its images. The film's strain energy is that of its atoms as they stand, with the guest taken away, over the untouched film. Its lasting change compares the last site with the first, each emptied and relaxed. Two of the film's atoms count as bonded up to 0.33 Å over their covalent radii's sum, unless both are Si, Ge, B or P and they share two or more N, O or C neighbours. A bond is listed as broken or made only if their distance also changes by over 0.5 Å, and a metal's contacts with metals, Si or Ge aren't listed.", "this_charge's_mean_energy_over_the_stablest_at_mid-gap_eV": {"r²SCAN": 0.0, "HSE06": 0.0}, "methods_spread_percent_of_r²SCAN's": 9, "methods_agree_on_the_cells'_order": false, "rates": {"about": "log₁₀ of the rate a second of such a move, from each method's mean barrier, with an assumed prefactor of 10¹³ a second, no field, and the film and the charge unchanged. An error of 0.2 eV is 1.5 powers of ten at 400 °C.", "100 °C": {"r²SCAN": -59.0, "r²SCAN+rVV10": -59.4, "PBEsol": -52.8, "HSE06": -58.4, "DD-PBE0": -58.9, "r²SCAN's_slowest_and_fastest_cells": [-68.1, -37.3]}, "400 °C": {"r²SCAN": -26.9, "r²SCAN+rVV10": -27.1, "PBEsol": -23.5, "HSE06": -26.6, "DD-PBE0": -26.8, "r²SCAN's_slowest_and_fastest_cells": [-32.0, -14.9]}}, "by_cell": {"cell 1": {"search": "4 paths that a learned potential proposed, 282 pulls and 20 bands met 191 sites and 42 converged saddles, in 18,394 force calls, of which the last 706 gained little or nothing.", "r²SCAN": {"lowest_site": {"film's_bonds_changed": {"broken": {"Hf–O": 28}, "made": {"Hf–O": 29}}, "neighbours_Å": "O 2.22, O 2.27, O 2.28, O 2.36, O 2.37, O 2.41, O 2.56", "guest's_Bader_charge_e": 2.28, "cell's_moment_μB": 0, "film's_strain_energy_eV": 6.83, "atoms_within_3.6_Å_of_the_guest_xyz": "O -1.51 0.66 -1.49; O -0.85 0.68 1.99; O 0.29 2.24 0.34; O -1.29 -1.96 -0.30; O 1.00 -1.45 1.59; O 1.95 -1.08 -0.91; O 1.04 1.42 -1.86; Hf -0.80 2.49 -2.08; Hf 2.09 -0.02 -2.71; Hf -0.29 -3.23 1.21; Hf 0.57 2.42 2.44; O 0.76 -1.59 -3.09; O -1.78 -2.15 2.23"}, "highest_top": {"distance_from_the_lowest_site_Å": 10.1, "film's_bonds_changed_since_then": {"broken": {"Hf–O": 37}, "made": {"Hf–O": 31}}, "neighbours_Å": "O 2.11, O 2.12, O 2.20, O 2.21, O 2.68, O 2.70, O 2.80", "guest's_Bader_charge_e": 2.23, "cell's_moment_μB": 0, "film's_strain_energy_eV": 9.99, "atoms_within_3.6_Å_of_the_guest_xyz": "O 0.03 -0.21 -2.10; O 0.69 1.57 1.25; O -1.03 -1.88 -0.48; O -1.16 -0.22 1.87; O 1.61 1.84 -1.09; O -1.54 2.08 0.78; O 1.82 -0.93 1.91; Hf -2.38 -1.80 1.13; O 1.40 -2.90 -0.12; Hf 0.27 3.22 -0.06; O -0.59 -2.52 1.98; Hf 2.49 1.20 1.84; Hf 0.85 1.41 -2.91; Hf -0.82 -2.06 -2.56; O -3.36 -0.63 -0.33; O -2.51 1.68 -1.67; Hf 0.15 -1.12 3.26; O 3.47 0.23 0.07"}, "hops": [{"top_eV": 2.68, "neighbours_at_the_top_Å": "O 2.15, O 2.16, O 2.19, O 2.31, O 2.44, O 2.76", "next_site_eV": 1.17, "neighbours_there_Å": "O 2.13, O 2.30, O 2.31, O 2.43, O 2.44, O 2.50, O 2.54", "guest_moves_Å": 0.2, "film's_largest_move_Å": 1.9, "lesser_sites_passed": 1}, {"top_eV": 4.12, "top_is": "the highest point of a pull or a band, as no saddle converged", "neighbours_at_the_top_Å": "O 2.03, O 2.20, O 2.34, O 2.45, O 2.84, O 2.88, O 3.11, O 3.15", "next_site_eV": 2.11, "neighbours_there_Å": "O 2.11, O 2.17, O 2.23, O 2.35, O 2.36, O 2.55, O 2.92", "guest_moves_Å": 0.4, "film's_largest_move_Å": 1.2}, {"top_eV": 4.36, "top_is": "the highest point of a pull or a band, as no saddle converged", "neighbours_at_the_top_Å": "O 2.12, O 2.12, O 2.17, O 2.23, O 2.53, O 2.65, O 3.08", "next_site_eV": 2.51, "neighbours_there_Å": "O 2.13, O 2.18, O 2.20, O 2.27, O 2.41, O 2.46, O 2.70, O 2.86", "guest_moves_Å": 2.2, "film's_largest_move_Å": 2.0}, {"top_eV": 5.32, "top_is": "the highest point of a pull or a band, as no saddle converged", "neighbours_at_the_top_Å": "O 2.13, O 2.15, O 2.18, O 2.19, O 2.28, O 2.38, O 2.76", "next_site_eV": 1.89, "neighbours_there_Å": "O 2.17, O 2.24, O 2.27, O 2.35, O 2.46, O 2.79, O 2.88, O 2.96, O 3.00", "guest_moves_Å": 5.9, "film's_largest_move_Å": 1.7, "lesser_sites_passed": 6}, {"top_eV": 5.76, "neighbours_at_the_top_Å": "O 2.16, O 2.21, O 2.23, O 2.23, O 2.33, O 2.39, O 2.59, O 3.05", "next_site_eV": 4.13, "neighbours_there_Å": "O 2.12, O 2.15, O 2.22, O 2.30, O 2.31, O 2.33, O 2.37", "guest_moves_Å": 4.1, "film's_largest_move_Å": 2.2, "lesser_sites_passed": 4}, {"top_eV": 5.79, "neighbours_at_the_top_Å": "O 2.11, O 2.12, O 2.20, O 2.21, O 2.68, O 2.70, O 2.80", "next_site_eV": 5.11, "neighbours_there_Å": "O 2.12, O 2.14, O 2.15, O 2.33, O 2.38, O 2.39, O 2.51", "guest_moves_Å": 1.8, "film's_largest_move_Å": 0.4}], "film's_bonds_changed_at_the_end": {"broken": {"Hf–O": 37}, "made": {"Hf–O": 31}}, "lasting_change_in_the_film_eV": 2.41}}, "cell 2": {"search": "13 paths that a learned potential proposed, 414 pulls and 26 bands met 301 sites and 65 converged saddles, in 28,006 force calls, of which the last 5,611 gained little or nothing. It had gone on from a lower site that was found after it first ended.", "r²SCAN": {"lowest_site": {"film's_bonds_changed": {"broken": {"Hf–O": 26}, "made": {"Hf–O": 27}}, "neighbours_Å": "O 2.19, O 2.20, O 2.21, O 2.26, O 2.37, O 2.43", "guest's_Bader_charge_e": 2.25, "cell's_moment_μB": 0, "film's_strain_energy_eV": 2.68, "atoms_within_3.6_Å_of_the_guest_xyz": "O 0.61 1.71 1.23; O -1.96 0.64 -0.75; O -0.39 -1.81 -1.21; O -0.11 -1.66 1.53; O 1.55 0.39 -1.75; O 2.17 -1.04 0.29; Hf 0.71 -1.32 -2.91; Hf 1.84 -1.47 2.35; O -1.03 0.74 3.13; Hf 3.32 0.65 -0.25; Hf 0.49 -3.46 -0.27; Hf -2.19 2.67 -0.79; Hf -0.88 2.61 2.24; O 2.93 0.45 2.02"}, "highest_top": {"distance_from_the_lowest_site_Å": 1.2, "film's_bonds_changed_since_then": {"broken": {"Hf–O": 11}, "made": {"Hf–O": 14}}, "neighbours_Å": "O 2.06, O 2.14, O 2.20, O 2.20, O 2.40, O 2.66, O 2.73", "guest's_Bader_charge_e": 2.16, "cell's_moment_μB": 0, "film's_strain_energy_eV": 6.73, "atoms_within_3.6_Å_of_the_guest_xyz": "O -0.31 -0.27 2.02; O 0.98 -0.70 -1.77; O 1.37 -1.65 0.48; O -2.18 -0.32 -0.06; O 1.70 1.38 0.97; O -1.09 2.33 0.67; O 0.89 2.14 -1.46; Hf 2.79 -0.21 0.21; Hf -2.29 -1.26 1.85; Hf -2.81 1.62 -0.52; Hf -1.37 1.56 2.59; O -1.14 -3.01 -0.98; O -0.86 -2.81 1.70; Hf -0.11 -2.27 -2.55; O 2.45 -0.62 2.37; Hf 1.05 -2.21 2.55; Hf 1.69 0.82 -3.00"}, "hops": [{"top_eV": 4.11, "top_is": "the highest point of a pull or a band, as no saddle converged", "neighbours_at_the_top_Å": "O 2.02, O 2.04, O 2.17, O 2.25, O 2.42, O 2.79, O 2.83", "next_site_eV": 1.68, "neighbours_there_Å": "O 2.12, O 2.17, O 2.18, O 2.27, O 2.36, O 2.46, O 2.49", "guest_moves_Å": 0.6, "film's_largest_move_Å": 1.5, "lesser_sites_passed": 1}, {"top_eV": 5.82, "top_is": "the highest point of a pull or a band, as no saddle converged", "neighbours_at_the_top_Å": "O 2.06, O 2.14, O 2.20, O 2.20, O 2.40, O 2.66, O 2.73", "next_site_eV": 0.68, "neighbours_there_Å": "O 2.18, O 2.21, O 2.26, O 2.31, O 2.39, O 2.43, O 2.44, O 3.03", "guest_moves_Å": 6.7, "film's_largest_move_Å": 1.6, "lesser_sites_passed": 4}, {"top_eV": 1.86, "neighbours_at_the_top_Å": "O 2.04, O 2.07, O 2.15, O 2.47, O 2.49, O 2.63, O 2.97", "next_site_eV": 0.37, "neighbours_there_Å": "O 2.14, O 2.17, O 2.20, O 2.26, O 2.27, O 2.32, O 2.45", "guest_moves_Å": 2.5, "film's_largest_move_Å": 0.4}, {"top_eV": 5.52, "top_is": "a site with next to no barrier beside it", "neighbours_at_the_top_Å": "O 2.16, O 2.17, O 2.21, O 2.26, O 2.27, O 2.31, O 2.90", "next_site_eV": 0.97, "neighbours_there_Å": "O 2.17, O 2.20, O 2.22, O 2.23, O 2.31, O 2.44, O 2.83", "guest_moves_Å": 3.9, "film's_largest_move_Å": 3.1, "lesser_sites_passed": 6}, {"top_eV": 3.7, "top_is": "the highest point of a pull or a band, as no saddle converged", "neighbours_at_the_top_Å": "O 1.98, O 2.06, O 2.11, O 2.20, O 2.63, O 2.63", "next_site_eV": 1.46, "neighbours_there_Å": "O 2.11, O 2.13, O 2.25, O 2.29, O 2.34, O 2.44, O 2.80", "guest_moves_Å": 0.6, "film's_largest_move_Å": 1.0}, {"top_eV": 3.79, "neighbours_at_the_top_Å": "O 1.97, O 2.03, O 2.11, O 2.21, O 2.71, O 2.71", "next_site_eV": 3.76, "neighbours_there_Å": "O 1.98, O 2.09, O 2.14, O 2.21, O 2.40, O 2.48", "guest_moves_Å": 2.0, "film's_largest_move_Å": 0.8}], "film's_bonds_changed_at_the_end": {"broken": {"Hf–O": 22}, "made": {"Hf–O": 25}}, "lasting_change_in_the_film_eV": 0.59}}, "cell 3": {"search": "6 paths that a learned potential proposed, 246 pulls and 12 bands met 95 sites and 24 converged saddles, in 8,448 force calls, of which the last 4,744 gained little or nothing.", "r²SCAN": {"lowest_site": {"film's_bonds_changed": "none", "neighbours_Å": "O 2.24, O 2.25, O 2.35, O 2.48, O 2.52, O 2.56, O 2.58", "guest's_Bader_charge_e": 2.27, "cell's_moment_μB": 0, "film's_strain_energy_eV": 3.82, "atoms_within_3.6_Å_of_the_guest_xyz": "O -1.60 -1.16 1.05; O 0.86 -2.04 0.37; O -1.55 -0.57 -1.67; O 0.82 0.67 -2.25; O 1.21 0.53 2.14; O -1.22 1.18 1.91; O 0.46 2.52 0.24; O 2.67 1.79 -0.57; Hf 1.08 2.54 -1.78; Hf 0.13 -2.25 2.45; Hf 2.34 2.11 1.40; Hf -3.01 -1.79 -0.29; Hf -2.64 1.31 -1.91; O -1.02 2.61 -2.18"}, "highest_top": {"distance_from_the_lowest_site_Å": 6.3, "film's_bonds_changed_since_then": {"broken": {"Hf–O": 10}, "made": {"Hf–O": 4}}, "neighbours_Å": "O 2.10, O 2.12, O 2.26, O 2.48, O 2.48, O 2.71, O 3.03, O 3.11", "guest's_Bader_charge_e": 2.22, "cell's_moment_μB": 0, "film's_strain_energy_eV": 6.34, "atoms_within_3.6_Å_of_the_guest_xyz": "O -0.51 -1.27 1.60; O 0.72 -1.67 -1.08; O -0.50 2.21 -0.04; O 0.80 0.63 -2.26; O -2.18 0.69 -0.97; O 1.94 1.80 0.61; O -2.21 -1.89 -0.85; Hf -0.93 2.29 1.88; O 0.24 1.08 2.91; Hf -1.20 1.25 -2.60; O 1.90 -0.82 2.35; Hf 2.31 -0.96 -2.19; Hf -0.79 -2.45 -2.22; O 3.32 0.12 -0.77; O -1.16 -0.71 -3.15; Hf 3.26 0.26 1.26"}, "hops": [{"top_eV": 0.8, "neighbours_at_the_top_Å": "O 2.15, O 2.17, O 2.33, O 2.50, O 2.68, O 2.78", "next_site_eV": 0.21, "neighbours_there_Å": "O 2.20, O 2.24, O 2.31, O 2.32, O 2.34, O 2.65, O 2.80, O 3.02", "guest_moves_Å": 2.2, "film's_largest_move_Å": 0.5}, {"top_eV": 3.72, "neighbours_at_the_top_Å": "O 2.10, O 2.12, O 2.26, O 2.48, O 2.48, O 2.71, O 3.03, O 3.11", "next_site_eV": 2.68, "neighbours_there_Å": "O 2.18, O 2.19, O 2.26, O 2.33, O 2.35, O 2.35, O 2.62, O 2.83", "guest_moves_Å": 4.9, "film's_largest_move_Å": 1.4, "lesser_sites_passed": 2}, {"top_eV": 3.13, "neighbours_at_the_top_Å": "O 2.15, O 2.18, O 2.25, O 2.25, O 2.28, O 2.31, O 2.88, O 2.94", "next_site_eV": 1.27, "neighbours_there_Å": "O 2.17, O 2.21, O 2.24, O 2.27, O 2.36, O 2.41, O 2.77", "guest_moves_Å": 0.8, "film's_largest_move_Å": 1.4, "lesser_sites_passed": 4}, {"top_eV": 3.69, "neighbours_at_the_top_Å": "O 2.08, O 2.16, O 2.17, O 2.21, O 2.37, O 2.78, O 3.15", "next_site_eV": 1.97, "neighbours_there_Å": "O 2.16, O 2.31, O 2.34, O 2.34, O 2.34, O 2.41, O 2.72, O 2.99", "guest_moves_Å": 4.1, "film's_largest_move_Å": 1.9, "lesser_sites_passed": 5}, {"top_eV": 2.92, "neighbours_at_the_top_Å": "O 2.21, O 2.30, O 2.38, O 2.39, O 2.46, O 2.52, O 2.57, O 2.71, O 2.75", "next_site_eV": 1.24, "neighbours_there_Å": "O 2.23, O 2.27, O 2.29, O 2.38, O 2.46, O 2.68, O 2.76, O 2.81, O 2.87", "guest_moves_Å": 0.4, "film's_largest_move_Å": 2.0}, {"top_eV": 2.37, "neighbours_at_the_top_Å": "O 2.15, O 2.24, O 2.27, O 2.36, O 2.37, O 2.42", "next_site_eV": 0.21, "neighbours_there_Å": "O 2.18, O 2.27, O 2.28, O 2.29, O 2.33, O 2.59, O 3.01", "guest_moves_Å": 3.7, "film's_largest_move_Å": 0.9}], "film's_bonds_changed_at_the_end": {"broken": {"Hf–O": 9}, "made": {"Hf–O": 8}}, "lasting_change_in_the_film_eV": 1.48}}, "cell 4": {"search": "13 paths that a learned potential proposed, 291 pulls and 6 bands met 185 sites and 57 converged saddles, in 18,006 force calls, of which the last 5,112 gained little or nothing. It had gone on from a lower site that was found after it first ended.", "r²SCAN": {"lowest_site": {"film's_bonds_changed": {"broken": {"Hf–O": 16}, "made": {"Hf–O": 17}}, "neighbours_Å": "O 2.19, O 2.22, O 2.22, O 2.36, O 2.42, O 2.82", "guest's_Bader_charge_e": 2.29, "cell's_moment_μB": 0, "film's_strain_energy_eV": 4.37, "atoms_within_3.6_Å_of_the_guest_xyz": "O -0.90 0.66 -1.89; O 2.14 -0.37 -0.46; O -0.74 -2.03 -0.53; O -1.39 1.77 0.71; O 1.27 1.95 0.67; O -0.61 -1.76 2.12; Hf 2.96 1.63 -0.39; O 1.70 2.14 -2.13; O -0.06 -1.51 -3.13; Hf -2.32 2.06 -1.64; Hf -0.08 3.51 0.55; O 1.90 -1.00 2.85; Hf -1.98 -2.83 0.96"}, "highest_top": {"distance_from_the_lowest_site_Å": 9.5, "film's_bonds_changed_since_then": {"broken": {"Hf–O": 22}, "made": {"Hf–O": 20}}, "neighbours_Å": "O 2.04, O 2.24, O 2.39, O 2.40, O 2.41, O 2.49, O 2.88", "guest's_Bader_charge_e": 2.19, "cell's_moment_μB": 0, "film's_strain_energy_eV": 6.58, "atoms_within_3.6_Å_of_the_guest_xyz": "O 1.37 0.20 1.50; O -0.26 -1.67 -1.48; O -0.87 1.66 -1.49; O 0.06 -2.19 0.96; O -2.37 0.41 -0.13; O -0.20 2.24 1.06; Hf -1.79 -0.26 -2.23; O 2.38 -1.00 -1.28; Hf 1.98 -1.74 1.66; Hf 1.89 2.20 1.15; O -0.05 -0.03 -3.28; Hf -2.15 2.52 0.21; O 2.94 1.57 -0.38; O -2.24 -1.09 2.25; Hf -0.92 -3.34 -0.51; O 1.20 3.22 -0.82; O -2.69 -2.03 -1.05"}, "hops": [{"top_eV": 3.1, "neighbours_at_the_top_Å": "O 2.15, O 2.27, O 2.35, O 2.37, O 2.41, O 2.43, O 3.10", "next_site_eV": 1.51, "neighbours_there_Å": "O 2.18, O 2.27, O 2.34, O 2.36, O 2.37, O 2.41, O 3.09, O 3.16", "guest_moves_Å": 2.0, "film's_largest_move_Å": 2.5, "lesser_sites_passed": 1}, {"top_eV": 3.68, "neighbours_at_the_top_Å": "O 2.15, O 2.21, O 2.22, O 2.35, O 2.52, O 2.55, O 2.96", "next_site_eV": 2.17, "neighbours_there_Å": "O 2.19, O 2.21, O 2.26, O 2.36, O 2.36, O 2.49, O 2.78, O 3.05", "guest_moves_Å": 3.8, "film's_largest_move_Å": 2.1, "lesser_sites_passed": 5}, {"top_eV": 3.61, "top_is": "the highest point of a pull or a band, as no saddle converged", "neighbours_at_the_top_Å": "O 2.04, O 2.19, O 2.24, O 2.27, O 2.27, O 2.31", "next_site_eV": 2.32, "neighbours_there_Å": "O 2.14, O 2.21, O 2.22, O 2.23, O 2.26, O 2.38", "guest_moves_Å": 2.1, "film's_largest_move_Å": 1.0, "lesser_sites_passed": 4}, {"top_eV": 3.37, "neighbours_at_the_top_Å": "O 2.12, O 2.21, O 2.27, O 2.30, O 2.31, O 2.39, O 3.09, O 3.15", "next_site_eV": 2.13, "neighbours_there_Å": "O 2.15, O 2.16, O 2.20, O 2.28, O 2.38, O 2.50, O 2.89", "guest_moves_Å": 2.3, "film's_largest_move_Å": 1.8}, {"top_eV": 3.29, "neighbours_at_the_top_Å": "O 2.13, O 2.18, O 2.22, O 2.27, O 2.42, O 2.62, O 2.73", "next_site_eV": 0.12, "neighbours_there_Å": "O 2.23, O 2.24, O 2.29, O 2.30, O 2.35, O 2.60, O 2.68", "guest_moves_Å": 0.7, "film's_largest_move_Å": 2.5}, {"top_eV": 6.01, "neighbours_at_the_top_Å": "O 2.04, O 2.24, O 2.39, O 2.40, O 2.41, O 2.49, O 2.88", "next_site_eV": 3.4, "neighbours_there_Å": "O 2.14, O 2.26, O 2.26, O 2.27, O 2.31, O 2.33, O 2.55, O 2.63", "guest_moves_Å": 4.0, "film's_largest_move_Å": 2.9, "lesser_sites_passed": 7}], "film's_bonds_changed_at_the_end": {"broken": {"Hf–O": 21}, "made": {"Hf–O": 18}}, "lasting_change_in_the_film_eV": 0.34}}}, "doubts": ["Some of these results are doubtful; see the notes after them."], "notes_on_the_results": {"doubts": ["In cell 1 the guest leaves the film damaged, so a lower way probably exists, which may be a collective one.", "The search in cell 1 was still finding lower chains or sites near its end.", "The highest top in cell 2 is the highest point of a pull or a band, as no saddle converged, so it's rough, and more often too high than too low.", "In cell 3 the guest leaves the film damaged, so a lower way probably exists, which may be a collective one.", "In cell 4 the guest leaves the film damaged, so a lower way probably exists, which may be a collective one."]}, "run_times": ["further relaxations at one charge, in r²SCAN at the searches' cutoff, in our DFT code, 4 runs (109 atoms): 63 to 89 s each on one H100.", "a stretch of the search for hops, in r²SCAN at the searches' cutoff, in our DFT code, 13 runs (109 atoms): 361 to 1,556 s each on one H100.", "searches for saddles and their ends with a learned potential, and not DFT, 12 runs (109 atoms): 525 to 1,158 s each on one shared H100.", "saddles from proposed paths, in r²SCAN at the searches' cutoff, in our DFT code, 6 runs (109 atoms): 70 to 263 s each on one H100.", "bands that could complete a lower chain, in r²SCAN at the searches' cutoff, in our DFT code, 2 runs (109 atoms): 45 to 53 s each on one H100.", "single points in r²SCAN, with the search for lower states, in our DFT code, 18 runs (108 to 109 atoms): 130 to 823 s each on 8 vCPUs (AMD EPYC 9755).", "single points in r²SCAN, then r²SCAN+rVV10, then PBEsol, with the search for lower states, in our DFT code, 10 runs (109 atoms): 156 to 285 s each on 8 vCPUs (AMD EPYC 9755).", "single points in HSE06, then DD-PBE0, with the search for lower states, in our DFT code, 10 runs (109 atoms): 17 to 39 s each on one H100.", "relaxations of the film with the guest taken out, in r²SCAN at the searches' cutoff, in our DFT code, 6 runs (108 atoms): 292 to 950 s each on 4 vCPUs (AMD EPYC 9755)."]}